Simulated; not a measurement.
{"formula": "BaMn2(PO4)2", "space_group": "R-3", "property": "infrared spectrum", "method": {"name": "r²SCAN+U (U = 1.7 eV on Mn), from the harmonic vibrations at Γ and the Born charges, with those charges from Berry phases, and with the electronic permittivity in HSE06", "program": "dft", "known_error": "In our tests of r²SCAN on 200 measured infrared and Raman lines of 41 crystals, half of the frequencies were within 1.6% and nine in ten within 7%, soft ones worst, but no intensity was compared with a measurement; none of those tests was on a magnet."}, "notes": ["In our tests HSE06's electronic permittivity was 5% below the measured one in MnO, and 7 to 25% below PBEsol+U's in four oxides.", "By symmetry, the optical modes are 6Ag + 6Eg, seen in Raman spectra alone; and 6Au + 6Eu, seen in infrared spectra alone.", "Only a few kinds of bond are examined in naming a mode's motion, so it may also stretch others.", "The lines are at their harmonic, transverse frequencies. Stability away from Γ wasn't calculated. Intensities are areas, averaged over directions and for a mole of the formula as it's written. A relative one has the largest as 100, and is null where symmetry forbids the line. Brackets give the direction of the field that is absorbed. Only the main shares of the kinetic energy are given.", "The remaining notes are on the crystal's structure and ground state.", "In our tests on oxides of divalent Mn or Ni, the gap in r²SCAN with a U was mostly too narrow, by up to 1.8 eV.", "r²SCAN+U can choose the wrong magnetic order, or give one to a crystal that really has none."], "structure": {"cell": {"a": 4.981, "c": 22.998}, "sites": [["Ba", "3a", 0, 0, 0], ["Mn", "6c", 0, 0, 0.1739], ["P", "6c", 0, 0, 0.4222], ["O", "6c", 0, 0, 0.3565], ["O", "18f", 0.0207, 0.3045, 0.555]], "relaxed_in": "r²SCAN+U (U = 1.7 eV on Mn)", "starting_structure": "a calculated one, made by putting other elements into a structure from the Materials Project or the Crystallography Open Database and relaxing it with the learned potential PET-OMat"}, "values": {"infrared_active_lines": 12, "strongest_line_cm-1": 938, "its_intensity_km_per_mol": 3894, "total_intensity_km_per_mol": 8522, "highest_polar_longitudinal_frequency_cm-1": 1175, "lines": [{"frequency_cm-1": 83, "symmetry": "Eu (⊥ c)", "relative_intensity": 2, "raman_active": false, "kinetic_energy": "Ba 67%, Mn 17%"}, {"frequency_cm-1": 101, "symmetry": "Au (∥ c)", "relative_intensity": 5, "raman_active": false, "kinetic_energy": "Ba 67%, O 21%"}, {"frequency_cm-1": 118, "symmetry": "Ag", "relative_intensity": null, "raman_active": true, "kinetic_energy": "Mn 93%"}, {"frequency_cm-1": 167, "symmetry": "Eg", "relative_intensity": null, "raman_active": true, "kinetic_energy": "O 61%, P 22%, Mn 17%", "motion": "shifts PO₄ groups"}, {"frequency_cm-1": 172, "symmetry": "Eu (⊥ c)", "relative_intensity": 4, "raman_active": false, "kinetic_energy": "O 94%", "motion": "turns PO₄ groups"}, {"frequency_cm-1": 184, "symmetry": "Eg", "relative_intensity": null, "raman_active": true, "kinetic_energy": "O 75%, Mn 17%", "motion": "turns PO₄ groups"}, {"frequency_cm-1": 222, "symmetry": "Eu (⊥ c)", "relative_intensity": 29, "raman_active": false, "kinetic_energy": "Mn 53%, O 38%", "motion": "stretches Mn–O"}, {"frequency_cm-1": 246, "symmetry": "Eg", "relative_intensity": null, "raman_active": true, "kinetic_energy": "Mn 64%, O 34%"}, {"frequency_cm-1": 251, "symmetry": "Ag", "relative_intensity": null, "raman_active": true, "kinetic_energy": "O 61%, P 39%", "motion": "shifts PO₄ groups"}, {"frequency_cm-1": 275, "symmetry": "Au (∥ c)", "relative_intensity": 8, "raman_active": false, "kinetic_energy": "Mn 69%, O 21%", "motion": "stretches Mn–O"}, {"frequency_cm-1": 319, "symmetry": "Ag", "relative_intensity": null, "raman_active": true, "kinetic_energy": "O 91%", "motion": "turns PO₄ groups"}, {"frequency_cm-1": 365, "symmetry": "Au (∥ c)", "relative_intensity": 0, "raman_active": false, "kinetic_energy": "O 98%", "motion": "turns PO₄ groups"}, {"frequency_cm-1": 415, "symmetry": "Eg", "relative_intensity": null, "raman_active": true, "kinetic_energy": "O 100%", "motion": "bends PO₄ groups"}, {"frequency_cm-1": 442, "symmetry": "Eu (⊥ c)", "relative_intensity": 1, "raman_active": false, "kinetic_energy": "O 98%", "motion": "bends PO₄ groups"}, {"frequency_cm-1": 506, "symmetry": "Au (∥ c)", "relative_intensity": 8, "raman_active": false, "kinetic_energy": "O 75%, P 25%", "motion": "bends PO₄ groups"}, {"frequency_cm-1": 558, "symmetry": "Ag", "relative_intensity": null, "raman_active": true, "kinetic_energy": "O 86%", "motion": "bends PO₄ groups"}, {"frequency_cm-1": 575, "symmetry": "Eu (⊥ c)", "relative_intensity": 14, "raman_active": false, "kinetic_energy": "O 72%, P 28%", "motion": "bends PO₄ groups"}, {"frequency_cm-1": 582, "symmetry": "Eg", "relative_intensity": null, "raman_active": true, "kinetic_energy": "O 70%, P 28%", "motion": "bends PO₄ groups"}, {"frequency_cm-1": 919, "symmetry": "Au (∥ c)", "relative_intensity": 9, "raman_active": false, "kinetic_energy": "O 96%", "motion": "stretches P–O symmetrically"}, {"frequency_cm-1": 938, "symmetry": "Eu (⊥ c)", "relative_intensity": 100, "raman_active": false, "kinetic_energy": "O 57%, P 43%", "motion": "stretches P–O antisymmetrically"}, {"frequency_cm-1": 940, "symmetry": "Eg", "relative_intensity": null, "raman_active": true, "kinetic_energy": "O 59%, P 41%", "motion": "stretches P–O antisymmetrically"}, {"frequency_cm-1": 940, "symmetry": "Ag", "relative_intensity": null, "raman_active": true, "kinetic_energy": "O 99%", "motion": "stretches P–O symmetrically"}, {"frequency_cm-1": 1097, "symmetry": "Au (∥ c)", "relative_intensity": 38, "raman_active": false, "kinetic_energy": "O 60%, P 40%", "motion": "stretches P–O antisymmetrically"}, {"frequency_cm-1": 1170, "symmetry": "Ag", "relative_intensity": null, "raman_active": true, "kinetic_energy": "O 56%, P 44%", "motion": "stretches P–O antisymmetrically"}]}, "ground_state": {"method": "r²SCAN+U", "program": "dft", "energy_above_hull_meV_per_atom": 0, "magnetic_order": "antiferromagnetic"}, "notes_on_the_results": {"notes": ["The Born charges, as means over directions and each element's atoms, are 2.77 for Ba, 2.42 for Mn, 3.50 for P and −1.83 for O. A line's dipole needn't follow from the mean Born charges, since their principal values run from −2.80 to −1.28 for O."]}, "run_times": {"this_property": ["r²SCAN+U finite-difference Γ-point phonons with their ground state (13 atoms, 64 k-points, spin-polarised): 1.9 min on 16 vCPUs (AMD EPYC).", "r²SCAN+U single point with Berry-phase polarisation (13 atoms, 5×5×5 k-mesh, spin-polarised): 20 s on 4 vCPUs (AMD EPYC).", "r²SCAN+U single point with Berry-phase polarisation, 13 runs (13 atoms, 5×5×5 k-mesh, spin-polarised): 14 to 19 s each on 16 vCPUs (AMD EPYC), summing to 3.5 min.", "HSE06 single point (13 atoms, 25 k-points, spin-polarised): 16 s on 16 vCPUs (AMD EPYC).", "HSE06 DFPT permittivity and Born charges with their ground state (13 atoms, 25 k-points, further k-points of its own for the field's response, spin-polarised): 2.4 min on 16 vCPUs (AMD EPYC).", "Together these used 2.2 vCPU-hours."]}}